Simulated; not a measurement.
{"property": "migration barrier of a dopant or an impurity", "host": "LiTaO3", "host_structure": "rhombohedral", "guest": "Ar", "defect": "interstitial Ar", "charge": 0, "unpaired_electrons": 0, "choice_of_charge": "Only this charge was tried. It needn't be the stable one at a given Fermi level.", "definition": "The highest point of the lowest path that was found on which the guest can travel without end in at least one direction, counted from the defect's lowest form (a form is a relaxed local minimum), at a fixed charge and spin. As for diffusion in equilibrium, the path needn't pass through that form, though a guest that starts there has to get out of it first. The guest may take a host atom's site while that atom stays beside it (within 3.3 Å for the lowest form, unless the path has a lower one, and about 4.7 Å on the way, or 0.3 Å more in the larger cell). It leaves out the energy to form the defect, and any trapping at others.", "method": "Plane-wave PAW DFT in our DFT code, on the host's r²SCAN lattice, with the supercell fixed and all atoms free. Forms were relaxed from many starts and joined by climbing-image elastic bands, in r²SCAN at 420 eV, in 80 sites with one mean-value k-point. The search then went on from its low forms and hops in 250 sites with the Γ point. In all it took 150 relaxations and 102 bands in r²SCAN. r²SCAN's barrier is from single points on the deciding structures, at 520 eV with one mean-value k-point. HSE06's adds to each of those the change from r²SCAN to HSE06 in the 80-site cell, where both relaxed the forms and the bands. HSE06 had no search of its own. The barrier has no spin polarisation. Single points at 420 eV, with the searches' k-points, then tested the lowest form and the highest saddle against r²SCAN's triplet and, if that lay under 2.5 eV above, against a start with opposite spins. Warnings about magnetism can come from those. There is no zero-point, thermal, spin–orbit or added dispersion term.", "known_errors": "Against measured barriers of interstitials, r²SCAN missed 13 in covalent semiconductors, mostly silicon, by 0.11 eV on average (at worst 0.75 too low); 5 of H, Li and He in TiO₂, SnO₂ and In₂O₃ by 0.42 eV on average (at worst 1.15 too low); and 10 loosely measured ones, most in nitrides, by 0.43 eV on average (at worst 1.15 too low). HSE06 did about as well. None was of a halogen or in HfO₂, ZrO₂ or Al₂O₃, and a measured barrier can include trapping or be along a harder direction. The search can miss a lower form or path. A second one, with other random starts and twice the effort, moved 3 of 97 barriers by over 0.1 eV. VASP, on the same structures, came within 0.02 eV of 18 r²SCAN barriers of closed-shell defects in hosts with a gap, on average, and 0.11 at worst.", "migration_barrier_eV": {"r2SCAN": 2.43, "HSE06": 2.49}, "r2SCAN_barrier_is_for_travel": "in all three dimensions", "directions": {"about": "These are r²SCAN's as relaxed, and those by extent count from form A. Directions and planes are in the conventional cell, and stand for their equivalents, which together may span more dimensions than one path does. All but the lowest had a lighter search, and so are upper bounds.", "r2SCAN_barriers_by_extent_of_travel_eV": {"in all three dimensions": 2.43}}, "path": {"about": "Structures and energies here are r²SCAN's as relaxed, before the final single points, and energies count from form A. A letter stands for all of a form's copies by symmetry, and a hop may be taken either way. Up to five of the lowest forms are listed, with those on the path. Other atoms than those named may lie well off their sites.", "forms": {"A": {"r2SCAN_energy_eV": 0.0, "is": "Ar 0.6 Å from a site of Li, with a displaced Li atom 3.2 Å from it. Nearest to the guest are 3 O at 2.45 to 2.46 Å and 6 O at 2.81 to 2.96 Å."}, "B": {"r2SCAN_energy_eV": 0.94, "is": "Ar 0.3 Å from a site of Li, with a displaced Li atom 2.0 Å from it. Nearest to the guest are 1 Li at 2.03 Å and 2 O at 2.43 to 2.45 Å."}, "C": {"r2SCAN_energy_eV": 1.1, "is": "Ar between the sites. Nearest to the guest are 1 Li at 1.93 Å."}, "D": {"r2SCAN_energy_eV": 2.19, "is": "Ar between the sites, with a displaced O atom 2.5 Å from it. Nearest to the guest are 5 O at 2.44 to 2.56 Å, 2 Li at 2.46 to 2.64 Å, 2 Ta at 2.56 to 2.60 Å, 2 O at 2.84 to 3.02 Å and at least 1 Li at 2.98 Å."}}, "hops": [{"hop": 1, "between": ["A", "B"], "largest_moves": "Ar by 3.5 Å, Li by 3.0 Å and Li by 2.2 Å", "r2SCAN_energies_along_it_eV": [0.0, 0.23, 0.57, 0.9, 1.23, 1.94, 2.43, 2.1, 1.39, 1.08, 0.94], "is_the_highest": true}, {"hop": 2, "between": ["B", "B"], "largest_moves": "Li by 2.2 Å", "r2SCAN_energies_along_it_eV": [0.94, 0.98, 1.16, 1.32, 1.16, 0.99, 0.94]}, {"hop": 3, "between": ["A", "A"], "largest_moves": "Li by 5.1 Å", "r2SCAN_energies_along_it_eV": [0.0, 0.18, 0.34, 0.56, 0.88, 1.11, 1.1, 0.71, 0.38, 0.18, 0.0]}], "a_sequence_of_hops_that_repeats": [1, 2, 1, 3], "at_the_highest_saddle": "Nearest to the guest are 3 O at 2.34 to 2.42 Å, 2 Li at 2.49 to 2.60 Å, 3 Ta at 2.58 to 2.76 Å and at least 4 O at 2.63 to 2.83 Å."}, "r2SCAN_as_relaxed_by_sites_in_the_supercell_eV": {"80": 2.26, "250": 2.43, "80, for the larger cell's form and saddle": 2.24}, "structures": {"about": "The cells are the host's r²SCAN ones. The atoms are those within 4.5 Å of the guest, in Å from it, as r²SCAN relaxed them. The saddle needn't lie beside the lowest form.", "space_group": "R3c (161)", "conventional_cell_ang": [[5.137, 0.0, 0.0], [-2.568, 4.449, 0.0], [0.0, 0.0, 13.802]], "supercell_ang": [[0.0, 0.0, -13.802], [0.0, 14.829, 4.601], [12.842, 7.414, -4.601]], "lowest_form": ["Ar 0.00 0.00 0.00", "O -1.14 2.17 0.17", "O -1.24 -2.11 0.13", "O 2.45 -0.12 0.17", "O 0.63 1.47 -2.31", "O -1.62 -0.24 -2.31", "O 0.93 -1.42 -2.29", "O 1.03 1.30 2.40", "O -1.64 0.22 2.40", "O 0.64 -1.56 2.43", "O -3.11 -0.05 0.08", "O 1.52 -2.72 0.06", "O 1.56 2.71 0.07", "Ta 0.01 2.96 -1.28", "Ta -2.62 1.52 1.10", "Li -0.01 -2.97 -1.26", "Ta 2.64 1.50 1.09", "Ta 2.58 -1.50 -1.27", "Ta -2.59 -1.50 -1.27", "Ta -0.01 -3.05 1.26", "Ta -0.01 0.02 3.37", "Li -0.03 2.95 1.75", "Li -2.57 -1.51 1.74", "Li 2.60 -1.45 1.76", "Ta 0.00 -0.02 -3.54", "Li -2.58 1.46 -2.89", "Li 2.57 1.48 -2.90", "O -1.83 -3.02 -2.24", "O 3.54 -0.19 -2.26", "O -1.63 3.16 -2.25", "O -1.97 2.89 2.50", "O 3.51 0.24 2.50", "O -1.56 -3.15 2.52", "Li 0.01 -2.98 -3.33"], "highest_saddle": ["Ar 0.00 0.00 0.00", "O 1.00 1.47 -1.52", "O -1.21 -0.86 1.83", "O -0.06 -2.20 -1.01", "Li 1.06 -0.64 2.15", "Ta 1.07 -0.66 -2.25", "Li -1.80 0.89 -1.65", "O -0.55 2.10 1.49", "Ta 1.09 2.45 0.09", "O 1.96 1.14 1.48", "Ta -1.58 -2.26 0.11", "O 2.55 -0.80 -0.89", "O -2.58 -0.85 -0.78", "O -0.66 -0.36 -3.02", "Ta -1.63 0.85 2.53", "O 1.97 -2.26 1.51", "O -2.49 2.53 -0.78", "O -3.25 1.07 1.53", "O -0.65 -3.46 1.47", "O 0.04 0.65 3.76", "O -0.05 3.76 -0.71", "Li 3.56 0.95 -1.37", "O -1.01 2.32 -3.10", "Li 0.98 2.34 3.10", "O 1.98 0.45 -3.45", "O 2.88 2.78 -0.57", "Ta 3.52 -2.09 0.15", "Li 0.99 2.25 -3.29", "Li 0.99 -3.70 -1.49", "Li -1.53 3.77 0.88", "Li -1.60 -2.05 3.28", "O 1.67 -2.19 -3.16", "Li -4.09 -0.66 0.85", "O -3.23 -2.37 1.42", "O 0.39 -2.12 3.77", "Ta 3.59 0.89 2.46", "O 1.65 3.84 1.50", "O -3.15 0.67 -3.09", "O -2.32 -3.73 -0.79", "O 4.18 -0.65 1.47", "Ta 0.97 -3.63 2.46"]}, "warnings_in_any_run_including_those_set_aside": {"cutoff_below_recommended": "The cutoff of 420 eV is below the recommended 510 eV.", "changed_orbitals": "An atom's p, d or f electrons moved to other orbitals or atoms between two SCF runs.", "neb_end_point": "The first end point is at least 0.856 eV higher than another geometry on the same side of the energy maximum, so the barrier from this end point is underestimated.", "neb_electronic_states": "The barrier may be based on energies from two different electronic states.", "lost_moment": "An atom or the cell lost its initial magnetic moment."}, "run_times": ["a first look at one charge, with several r²SCAN relaxations side by side, in our DFT code (81 atoms): 186 s on 16 vCPUs (AMD EPYC).", "a stretch of the search, which is many r²SCAN relaxations and elastic bands, in our DFT code, 6 runs (81 to 251 atoms): 866 to 6,926 s each on 16 vCPUs (AMD EPYC).", "r²SCAN single point, in our DFT code, 2 runs (81 atoms): 11 to 18 s each on 16 vCPUs (AMD EPYC).", "r²SCAN single point, at the higher cutoff and on the finer mesh, in our DFT code, 2 runs (251 atoms): 51 to 55 s each on 16 vCPUs (AMD EPYC).", "relaxations in r²SCAN and then in HSE06, in our DFT code (81 atoms): 80 s on 16 vCPUs (AMD EPYC).", "elastic bands in r²SCAN and then in HSE06, with their ends' relaxations, in our DFT code (81 atoms): 468 s on 16 vCPUs (AMD EPYC).", "HSE06 single point, in our DFT code (81 atoms): 59 s on 16 vCPUs (AMD EPYC).", "r²SCAN single points that test a closed shell against spin-polarised states, in our DFT code, 3 runs (81 to 251 atoms): 36 to 157 s each on 16 vCPUs (AMD EPYC)."]}